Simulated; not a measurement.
{"formula": "Pd8Ga2Sb", "space_group": "C2/m", "property": "plasma frequency and Fermi velocity", "method": {"name": "r²SCAN", "program": "The DFT code and BoltzTraP2 26.3.1", "known_error": "In our tests on 28 metals, its plasma frequencies missed the measured ones by 13% in the median and were mostly too high, most of all in the magnets Fe and FeSn, at 1.7 and 2.6 times the measured."}, "notes": ["BoltzTraP2 interpolated the bands from 2691 irreducible k-points. The sums over the Fermi surface are at 300 K, without spin–orbit coupling. The plasma frequency is Drude's, unscreened. All electrons are taken to have one mean free path λ, which isn't calculated. Correlations that make electrons heavier are left out."], "structure": {"cell": {"a": 14.278, "b": 4.08, "c": 6.213, "beta": 109.51}, "sites": [["Pd", "4i", 0.0977, 0, 0.4687], ["Pd", "4i", 0.1741, 0, 0.9405], ["Pd", "4i", 0.3194, 0, 0.7333], ["Pd", "4i", 0.4678, 0, 0.2491], ["Ga", "4i", 0.3034, 0, 0.323], ["Sb", "2a", 0, 0, 0]], "relaxed_in": "r²SCAN", "starting_structure": "a calculated one from the Alexandria database"}, "values": {"plasma_frequency_eV": 4.91, "rms_fermi_velocity_1e5_m_per_s": 6.12, "resistivity_times_mean_free_path_1e-16_ohm_m2": 13.3, "lowest_plasma_frequency_eV": 4.41, "highest_plasma_frequency_eV": 5.28, "resistivity_times_mean_free_path_along_best_axis_1e-16_ohm_m2": 12.0, "resistivity_times_mean_free_path_along_worst_axis_1e-16_ohm_m2": 15.6}, "ground_state": {"method": "r²SCAN", "program": "dft", "energy_above_hull_meV_per_atom": 26, "magnetic_order": "none"}, "notes_on_the_results": {"notes": ["The plasma frequency is 5.28 eV at 7° from c, 5.00 along b and 4.41 at 7° from the normal to the bc plane, with a root mean square of 4.91. On their own k-mesh, these sums have 0.38 states per eV and atom at the Fermi level.", "The resistivity times λ is 12.0 × 10⁻¹⁶ Ω m² along b, 12.8 along c and 15.6 normal to the bc plane, with a harmonic mean of 13.3."]}, "run_times": {"this_property": ["r²SCAN single point with band energies, 9 runs (11 atoms, 300 k-points): from 18 s (bands at 128 k-points) to 36 s (bands at 947 k-points) on 16 vCPUs (AMD EPYC), summing to 4.1 min.", "BoltzTraP2, band interpolation and Boltzmann transport, 4 runs (11 atoms): from 5 s (5 bands, 128 irreducible k-points) to 35 s (5 bands, 2,691 irreducible k-points) on 4 vCPUs (Intel Xeon), summing to 57 s.", "Together these used 69 vCPU-minutes."]}}